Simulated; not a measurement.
{"defect": "a vacancy of N", "passivant": "F", "place": "1.9 Å into the h-BN from interface 1, monolayer WSe₂ under h-BN", "stack": "h-BN on monolayer WSe₂", "series": ["the passivants of one N vacancy (at N173, a vacancy of N) in a stack of h-BN on monolayer WSe₂, by the passivant"], "model": "The clean cell has 216 atoms and is 13.2 × 11.4 Å in the plane. It repeats 6 Å of monolayer WSe₂ and 10 Å of h-BN, with no vacuum. The periodic stack alternates unstrained monolayer WSe₂ with three layers of h-BN, which are turned to fit its cell and compressed by about 0.4%. No bond crosses the van der Waals gaps. Its atoms and its period were relaxed in r²SCAN+rVV10, from one relative shift of the layers.", "method": "Plane-wave PAW DFT in our DFT code, with waves that fade out about a cutoff of 510 eV and end at 561, the one k-point (¼, ¼, ¼) and 0.01 eV of Gaussian smearing. The meta-GGA r²SCAN and the screened hybrid HSE06 each relaxed all the atoms, at a fixed lattice. In this stack r²SCAN has rVV10 and HSE06 has D3(BJ), and the others have no dispersion. In the model that corrects for periodic images, the sheet has its bulk crystal's permittivities over one layer's spacing, and a further 0.6 Å of vacuum, with smoothed edges, parts it from the insulator on each side. That width was fitted to the far atoms' potentials in 58 charged states of such stacks with glasses, and in five with h-BN. The learned potential PET-MAD, which knows no charge, relaxed 66 starts of the bare defect and 88 with the passivant, and proposed their forms. Rough neutral single points, and then the relaxed states' orbitals, suggested which charges could be stable with the Fermi level between about -1.5 and 3.3 eV on HSE06's scale below. No charge past ±4 was tried, nor past ±2 in a cell that differs from the clean one only by an O atom or an added H. r²SCAN relaxed the likeliest forms, and any that were built by rule, with the charge +1, 0 or −1 when bare and +2, +1, 0, −1 or −2 with the passivant. In each charge that the bare defect or the passivated one held, it also relaxed any new form among the lowest two that another learned potential found from those forms and 32 or more distortions. For the bare and the passivated defect that search had two rounds, whose starts and forms are counted together, repeats included. The second had more and other distortions, and handed up to twice as many forms to r²SCAN. HSE06 relaxed the lowest of them, and further starts. Each charge's lowest state was then solved again with a free spin and a search for lower electronic states. A charge counts only if it stays at the defect, and its periodic images are removed by this study's own solution of Komsa and Pasquarello's model for layered dielectrics. The single points are only of the charges that HSE06 holds. So small a cell can't show a shallow level. A layer's band edges are calculated apart, in the same functional on a k-mesh, and lined up by the potential at its inner atoms. They are the bulk material's, and lack a thin layer's confinement, though a monolayer's are those of the lone sheet. A crystal's have r²SCAN's shift from spin–orbit coupling, which nothing else has, and a glass's lie in the tails of its bands. No energy has vibrations or temperature.", "known_errors": "Against 10 measured activation energies of H₂'s reaction with dangling bonds and of the H's loss, with zero-point terms, HSE06 was 0.35 eV off on average (16% of their size). That missed our marks, but beat predicting no change between like cases. The others' mean misses were: HISS 0.36 eV (17%), r²SCAN 0.39 eV (18%). At the Si and Ge of a channel, its barriers counted from H₂ in the gas were on average 0.33 eV too low (21%), and its energies to free an H atom 0.48 eV too high (18%). Some of the measured barriers count from H₂ dissolved in the oxide, which could move that first error by 0.1 eV (6%) either way. Those are all in Si, SiGe, SiC or SiO₂, and no other material's, passivant's or step's energy was checked. r²SCAN's anharmonic X–H stretches were on average 2.6% from 12 measured ones, some of them on free surfaces. That failed our check, as it did no better between like cases than predicting no change. Against 10 measured levels of dangling bonds at Si and SiC under SiO₂, HSE06 was 0.58 eV off on average (28% of the gap). That failed our check, as it did no better between like cases than predicting no change. On Si its +1/0 levels were on average 0.31 eV too low (28%), and its 0/−1 levels 0.13 eV too high (12%). On SiC those of a C adatom over a second-layer C, which may not be the measured centre, were 2.01 eV too high (62%). Against 46 measured levels of main-group defects in bulk crystals, placed in the middle of such stacks' channels, HSE06 gave a value for 43, and was 0.13 eV off on average (7% of the gap). That missed our marks, but beat predicting no change between like cases. Against 24 measured levels of transition metals placed likewise, HSE06 was 0.18 eV off on average (13% of the gap). That passed our check. Against 9 measured levels in insulators, which are less surely assigned, HSE06 gave a value for 7, and was 0.54 eV off on average (8% of the insulator's calculated gap), mostly too low. That missed our marks, but beat predicting no change between like cases. Against 36 measured valence offsets at insulators, HSE06 was 0.73 eV off on average (36% of their size), mostly too low. That missed our marks, but beat predicting no change between like cases. HSE06's isotropic hyperfine couplings were a median of 22% from 9 measured ones. That missed our marks, but beat predicting no change between like cases. A 4×4 k-mesh moved r²SCAN's formation energies of seven defects by up to 0.03 eV (about 1%) in a stack on Si that is 12 Å wide, and a Si vacancy's by 0.18 eV (about 5%) in one of 11 Å. The search for forms had one round unless the method says two, and it can miss a lower one, above all in a glass. After one round, a harder search put some charge over 0.1 eV lower in r²SCAN in 18 of 70 random defects, by 0.55 eV on average (19% of those formation energies) and up to 1.3. After two, a third round did so in 8 of 50 others, by 0.47 eV on average (23% of those formation energies) and up to 1.0. A state with fewer than two unpaired electrons had our DFT code's light search for lower electronic states, and its standard one lowered none of 180 such states. In 139 defects, VASP's r²SCAN levels on the same structures differed by 0.02 eV on average (0.8% of the first layer's HSE06 gap). In 73 cases drawn at random, a wider search from another seed found a passivated form over 0.1 eV lower in r²SCAN for 21, by up to 3.44 eV (74% of its binding energy). In 69 cases, VASP's r²SCAN binding energy on the same structures differed by 0.03 eV on average (0.5%).", "notes": ["The lone interstitial: In HSE06's charge −1 it brings the new bond B160–F217.", "At a level outside the gap of monolayer WSe₂, one of the two charges would in time give its carrier to those bands. It stays at the defect here, since this thin cell's gap is wider or its own atoms hold it.", "Bare: In HSE06's charge +1, 0 and −1 the whole sheet has slid along the film, as only so small a cell allows. That is in its energy.", "Bare: The defect may have further levels in its own layer's wider gap, since a charge whose orbital lies in the bands of monolayer WSe₂ can't be kept on it here.", "With the passivant: In HSE06 these atoms have left their sites in the clean stack, by up to 1.7 Å: in charge 0, F217. The energies and levels of such a charge include that rearrangement.", "With the passivant: In charge +2 the atoms ended in different forms in HSE06 and r²SCAN, so part of their difference is one of structure.", "With the passivant: In HSE06's charge +2, +1 and 0 the whole sheet has slid along the film, as only so small a cell allows. That is in its energy.", "With the passivant: The defect may have further levels in its own layer's wider gap, since a charge whose orbital lies in the bands of monolayer WSe₂ can't be kept on it here.", "With the passivant: In charge 0 it lies 0.4 Å into the h-BN from interface 1, monolayer WSe₂ under h-BN.", "Bare: In HSE06's charge +1, 0 and −1 the atoms that have moved or rebonded reach nearly or right across the cell, so that form may need its own periodic images. "], "conventions": "Edges, levels and orbitals count from each functional's own valence edge of monolayer WSe₂, where that layer comes nearest to the bare defect, though a lone interstitial inside that layer counts from the edge at its own place. A built-in field makes that edge vary with depth, which moves any energy that changes the charge. A binding energy is what it takes to remove the passivant, and a reaction energy is negative where passivation gives energy off. An energy at an edge or at mid-gap has the Fermi level there in monolayer WSe₂, and each defect in its lowest held charge. Atoms keep their numbers in the clean stack, added ones follow those, and z runs across the layers. Each near atom is at its periodic image nearest the defect, so a bond may cross the cell's edge. An IAO charge is an atom's charge in our DFT code's intrinsic atomic orbitals.", "band_edges_eV": {"HSE06": {"monolayer WSe₂": {"valence": 0.0, "conduction": 1.75}, "h-BN": {"valence": -1.52, "conduction": 4.01}}, "HISS": {"monolayer WSe₂": {"valence": 0.0, "conduction": 1.82}, "h-BN": {"valence": -1.83, "conduction": 4.41}}, "TASK": {"monolayer WSe₂": {"valence": 0.0, "conduction": 1.49}, "h-BN": {"valence": -1.32, "conduction": 4.56}}, "r²SCAN": {"monolayer WSe₂": {"valence": 0.0, "conduction": 1.41}, "h-BN": {"valence": -1.12, "conduction": 3.62}}, "G₀W₀ from HSE06, in the bulk crystal, on HSE06's scale, with no like correction to the defect's levels": {"known_error": "G₀W₀'s edges aren't shown to be better than the hybrids'. It has no vertex terms or vibrations, its gap of Si is 1.41 eV, or 26% over the 1.12 measured at room temperature, and a start from r²SCAN made seven crystals' gaps 6 to 15% narrower.", "h-BN": {"valence": -2.53, "conduction": 4.21}}}, "binding_energy_eV": {"against a free F atom": {"with both in charge +1": {"HSE06": 3.92, "HISS": 4.06, "r²SCAN": 4.11}, "with both in charge 0": {"HSE06": 6.03, "HISS": 6.2, "r²SCAN": 6.1}, "at the valence edge": {"HSE06": 4.48, "HISS": 4.6, "r²SCAN": 4.67}, "at mid-gap": {"HSE06": 5.23, "HISS": 5.2, "r²SCAN": 5.37}, "at the conduction edge": {"HSE06": 6.03, "HISS": 6.11, "r²SCAN": 6.08}}, "against interstitial F, as found at one place 3.3 Å into the h-BN": {"at the valence edge, where HSE06 gives that the charge −1": {"HSE06": 3.26, "r²SCAN": 3.09}, "at mid-gap, where HSE06 gives that the charge −1": {"HSE06": 3.14, "r²SCAN": 3.09}, "at the conduction edge, where HSE06 gives that the charge −1": {"HSE06": 3.06, "r²SCAN": 3.09}}}, "reaction_energy_at_mid-gap_eV": {"exchanging atoms with F₂ molecules": {"HSE06": -4.46, "HISS": -4.55, "r²SCAN": -4.51}, "from HF, giving off 1/2 H₂": {"HSE06": -1.55, "HISS": -1.51, "r²SCAN": -1.7}}, "effect on the gap of monolayer WSe₂": {"bare, it has a deep level in the gap; with the passivant, it has a deep level in the gap": ["HSE06"], "bare, it has the charge +1 across the gap, as a fixed charge or an ionised donor; with the passivant, it is neutral across the gap": ["TASK", "r²SCAN"], "bare, it has the charge +1 across the gap, as a fixed charge or an ionised donor; with the passivant, it has a deep level in the gap": ["HISS"]}, "lowest_held_charges_as_the_Fermi_level_rises_through_that_gap": {"bare": {"HSE06": ["+1", "0"], "HISS": ["+1"], "TASK": ["+1"], "r²SCAN": ["+1"]}, "passivated": {"HSE06": ["+2", "0"], "HISS": ["+2", "0"], "TASK": ["0"], "r²SCAN": ["0"]}}, "charge_transition_levels_eV": {"bare": {"+1/0": {"HSE06": 1.67, "HISS": 1.91, "TASK": 1.66, "r²SCAN": 1.44}, "0/−1": {"HSE06": 2.23}}, "passivated": {"+2/+1, which are never the lowest together in HSE06": {"HSE06": 0.56, "HISS": 0.53, "TASK": 0.42, "r²SCAN": 0.33}, "+2/0": {"HSE06": 0.06, "HISS": 0.15, "TASK": -0.09, "r²SCAN": -0.11}, "+1/0, which are never the lowest together in HSE06": {"HSE06": -0.44, "HISS": -0.23, "TASK": -0.59, "r²SCAN": -0.56}}}, "agreement_of_the_functionals": {"spread_of_the_binding_energy_at_mid-gap": "0.17 eV, or 3% of HSE06's binding energy", "all_give_the_reaction_with_the_elements_one_sign": true}, "bare_at_mid-gap_in_HSE06": [{"charge": "+1", "net_spin_moment_mu_B": 0, "atoms": [{"atom": "B178", "bonds_angstrom": {"N200": 1.412, "N179": 1.412}, "bond_angles_degrees": [120.8], "iao_charge": 0.38, "iao_charge_in_the_clean_stack": 0.45}, {"atom": "B145", "bonds_angstrom": {"N146": 1.413, "N140": 1.413}, "bond_angles_degrees": [120.9], "iao_charge": 0.38, "iao_charge_in_the_clean_stack": 0.45}, {"atom": "B172", "bonds_angstrom": {"N194": 1.412, "N167": 1.414}, "bond_angles_degrees": [120.8], "iao_charge": 0.38, "iao_charge_in_the_clean_stack": 0.45}], "distances_across_the_defect_angstrom": {"B145–B172": 2.46, "B178–B172": 2.47, "B178–B145": 2.47}, "largest_move_of_a_host_atom_angstrom": {"within 5 Å": 1.91, "beyond": 1.91}, "included_correction_for_periodic_images_eV": 0.24}], "passivated_in_HSE06": [{"charge": "+2", "net_spin_moment_mu_B": 0, "atoms": [{"atom": "F217", "bonds_angstrom": {"B178": 1.502, "B145": 1.502}, "bond_angles_degrees": [127.0], "iao_charge": -0.16}], "new_bonds_angstrom": {"Se33–B172": 2.22, "B145–F217": 1.5, "B178–F217": 1.5}, "largest_move_of_a_host_atom_angstrom": {"within 5 Å": 1.25, "beyond": 1.24}, "included_correction_for_periodic_images_eV": 0.69}, {"charge": "+1", "net_spin_moment_mu_B": 1, "atoms": [{"atom": "F217", "bonds_angstrom": {"B145": 1.507, "B178": 1.508}, "bond_angles_degrees": [124.0], "iao_charge": -0.16}, {"atom": "B172", "bonds_angstrom": {"N194": 1.424, "N167": 1.424}, "bond_angles_degrees": [123.1], "iao_charge": 0.22, "iao_charge_in_the_clean_stack": 0.45}], "new_bonds_angstrom": {"B145–F217": 1.51, "B178–F217": 1.51}, "largest_move_of_a_host_atom_angstrom": {"within 5 Å": 1.5, "beyond": 1.5}, "hirshfeld_spins": {"B172": 0.54}, "hyperfine_couplings_MHz": [{"atom": "F217", "isotope": "F-19", "isotropic": 574.1, "principal_values": [508.8, 512.0, 701.4]}, {"atom": "B172", "isotope": "B-11", "isotropic": 439.1, "principal_values": [403.3, 405.0, 509.1]}, {"atom": "Se33", "isotope": "Se-77", "isotropic": 238.3, "principal_values": [222.3, 240.7, 251.8]}, {"atom": "N194", "isotope": "N-14", "isotropic": 13.0, "principal_values": [10.3, 11.4, 17.3]}], "localised_orbitals": [{"eV": -0.44, "spin": "up", "filling": 1.0, "share_on_the_near_atoms": 0.59, "largest_shares": {"B172": 0.42}}], "included_correction_for_periodic_images_eV": 0.23}, {"charge": "0", "net_spin_moment_mu_B": 0, "atoms": [{"atom": "F217", "bonds_angstrom": {"B172": 1.347}, "iao_charge": -0.35}], "new_bonds_angstrom": {"B145–B178": 2.1, "B172–F217": 1.35}, "largest_move_of_a_host_atom_angstrom": {"within 5 Å": 1.24, "beyond": 1.25}, "included_correction_for_periodic_images_eV": 0.0, "near_atoms_angstrom": {"F217": [0.0, 0.0, 0.0], "B172": [0.58, -0.67, 1.02], "N167": [0.01, -1.9, 1.41], "N194": [1.88, -0.28, 1.43], "B178": [-0.22, 1.86, 1.71], "B145": [-1.81, 0.49, 1.71], "Se43": [-0.04, 1.87, -2.0], "Se4": [1.64, -1.05, -2.01], "Se33": [-1.71, -1.04, -2.0], "B139": [-1.41, -2.09, 1.51], "N200": [1.25, 2.12, 1.61], "N140": [-2.28, -0.93, 1.62], "B199": [2.28, 1.09, 1.53], "B193": [2.83, -1.36, 1.52], "B166": [0.93, -2.99, 1.52], "N179": [-1.02, 3.05, 1.63], "N146": [-2.87, 1.45, 1.64]}}], "higher_forms_with_the_passivant": {"charge +2": {"HSE06": [{"eV_higher": 0.03, "net_spin_moment_mu_B": 0, "new_bonds_angstrom": {"B145–F217": 1.51, "B172–N177": 1.62, "B178–F217": 1.5}}], "r²SCAN": [{"eV_higher": 0.07, "net_spin_moment_mu_B": 0, "new_bonds_angstrom": {"Se33–B172": 2.3, "B145–F217": 1.51, "B178–F217": 1.51}}, {"eV_higher": 0.14, "net_spin_moment_mu_B": 0, "new_bonds_angstrom": {"B145–F217": 1.66, "B172–F217": 1.65, "B178–F217": 1.64}}, {"eV_higher": 0.18, "net_spin_moment_mu_B": 0, "new_bonds_angstrom": {"B145–F217": 1.65, "B172–F217": 1.65, "B178–F217": 1.65}}, {"eV_higher": 0.74, "net_spin_moment_mu_B": 0, "new_bonds_angstrom": {"B145–F217": 1.43, "B172–N177": 1.72, "B178–N183": 1.72}}]}, "charge +1": {"r²SCAN": [{"eV_higher": 0.11, "net_spin_moment_mu_B": 1, "new_bonds_angstrom": {"B172–F217": 1.54, "B178–F217": 1.55}}]}, "charge 0": {"r²SCAN": [{"eV_higher": 0.06, "net_spin_moment_mu_B": 0, "new_bonds_angstrom": {"B145–F217": 1.36}}, {"eV_higher": 0.11, "net_spin_moment_mu_B": 0, "new_bonds_angstrom": {"B145–F217": 1.35}}, {"eV_higher": 0.38, "net_spin_moment_mu_B": 0, "new_bonds_angstrom": {"B145–B178": 2.09, "B172–F217": 1.35}}, {"eV_higher": 0.41, "net_spin_moment_mu_B": 0, "new_bonds_angstrom": {"B178–F217": 1.35}}]}}, "charges_tried_and_not_held_with_the_passivant": {"r²SCAN": {"−1": "an electron lay in the stack's own empty states, wholly or in part", "−2": "an electron lay in the stack's own empty states, wholly or in part"}}, "run_times": ["r²SCAN relaxation in our DFT code, 10 runs (215 to 216 atoms): 44 to 1,089 s each on 16 vCPUs (AMD EPYC, Intel Xeon).", "search of the defect's forms with the learned potential PET-MAD, 6 runs (215 to 217 atoms): 237 to 539 s each on 16 vCPUs (AMD EPYC, Intel Xeon).", "r²SCAN single point with a search for lower states in our DFT code, 6 runs (215 to 216 atoms): 233 to 1,382 s each on 16 vCPUs (AMD EPYC, Intel Xeon).", "r²SCAN rough single points on the proposed forms in our DFT code, 18 runs (215 to 217 atoms): 25 to 137 s each on 16 vCPUs (AMD EPYC, AMD EPYC 9755, Intel Xeon, Intel Xeon 6975P-C).", "relaxations with a learned potential, and not DFT, 13 runs (215 to 217 atoms): 7 to 18 s each on one shared H100.", "HSE06 relaxation in our DFT code (216 atoms): 590 s on 16 vCPUs (AMD EPYC).", "HSE06 single point with a search for lower states in our DFT code (216 atoms): 38 s on one H200.", "HSE06 relaxation in our DFT code, 11 runs (215 to 217 atoms): 17 to 58 s each on one H100.", "HSE06 single point with a search for lower states in our DFT code, 7 runs (215 to 217 atoms): 33 to 70 s each on one H100.", "HISS single point with a search for lower states in our DFT code, 6 runs (215 to 216 atoms): 51 to 138 s each on one H100.", "HISS single point with a search for lower states in our DFT code (216 atoms): 53 s on one H200.", "TASK single point with a search for lower states in our DFT code, 6 runs (215 to 216 atoms): 12 to 28 s each on one H100.", "TASK single point with a search for lower states in our DFT code (216 atoms): 219 s on 16 vCPUs (AMD EPYC).", "r²SCAN relaxation in our DFT code, 52 runs (216 to 217 atoms): 12 to 32 s each on one H100.", "r²SCAN single point with a search for lower states in our DFT code, 5 runs (216 to 217 atoms): 12 to 18 s each on one H100."]}